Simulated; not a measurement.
{"formula": "LiYO2", "space_group": "Pnma", "property": "Bader charges", "method": {"name": "r²SCAN, with Bader's analysis of the density", "program": "our DFT code", "known_error": "In our tests on over 100 crystals, our DFT code's and VASP's mean charges of an element differed by 0.01 e in the median, and by about 0.3 e at most, in perchlorates, where our DFT code's match a calculation with all the electrons."}, "notes": ["Sites are numbered by element in the order of the structure's list, and are given only where an element's atoms differ by 0.05 e or more.", "A Bader charge is not an oxidation state: in a salt it's usually smaller, and in an alloy it also counts how the atoms share the space.", "Our own script averages the atoms' charges, and gives any maximum of the density on a bond between two like atoms of a non-metal or metalloid to those atoms.", "The remaining notes are on the crystal's structure and ground state.", "The gap in r²SCAN is typically 20 to 30% too narrow, by our tests."], "structure": {"cell": {"a": 11.147, "b": 3.372, "c": 5.266}, "sites": [["Li", "4c", 0.0668, 0.25, 0.0956], ["Y", "4c", 0.3597, 0.25, 0.0449], ["O", "4c", 0.0268, 0.25, 0.7421], ["O", "4c", 0.2051, 0.25, 0.3058]], "relaxed_in": "r²SCAN", "starting_structure": "a calculated one from the Open Quantum Materials Database"}, "values": {"mean_charges_e": {"Li": 0.88, "Y": 2.19, "O": -1.54}, "charges_of_unlike_sites_e": {"O1": -1.57, "O2": -1.5}, "mean_basin_volumes_Å3": {"Li": 3.1, "Y": 12.6, "O": 16.9}}, "ground_state": {"method": "r²SCAN", "program": "our DFT code", "energy_above_hull_meV_per_atom": 0, "magnetic_order": "none"}, "run_times": {"this_property": ["Our DFT code, r²SCAN single point with Bader charges (16 atoms, 216 k-points): 30 s on 4 vCPUs (Intel Xeon)."]}}